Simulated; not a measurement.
{"defect": "a vacancy of O", "passivant": "F", "place": "2.7 Å into the amorphous Al₂O₃ from interface 1, the Ga face, (0001), of Al₀.₂₅Ga₀.₇₅N under Al₂O₃", "stack": "Al₂O₃ on Al₀.₂₅Ga₀.₇₅N(0001)", "series": ["the passivants of one O vacancy (at O234, a vacancy of O) in a stack of Al₂O₃ on Al₀.₂₅Ga₀.₇₅N(0001), by the passivant", "F at the O vacancy of amorphous Al₂O₃ in a stack of Al₂O₃ on Al₀.₂₅Ga₀.₇₅N(0001), by its depth at interface 1, the Ga face, (0001), of Al₀.₂₅Ga₀.₇₅N under Al₂O₃"], "model": "The clean cell has 285 atoms and is 11.5 × 11.5 Å in the plane. It repeats 13 Å of Al₀.₂₅Ga₀.₇₅N and 11 Å of amorphous Al₂O₃, with no vacuum. The cell is a periodic stack of 13 Å of Al₀.₂₅Ga₀.₇₅N(0001), at GaN's r²SCAN lattice in the plane, and 11 Å of amorphous Al₂O₃, of about 3.2 g/cm³. The alloy's Al atoms lie at random, while its band edges are those of an ordered crystal. The channel's two faces have 12 N–Al, 10 Ga–O, 4 Al–O, 3 N–H and 1 Ga–H bonds. The film has just enough oxygen to close every shell. The learned potentials NEP89 and PET-MAD melted the film and cooled it over about 110 ps, with restraints that kept the faces' chosen bonds, the layers and a small dipole, and hindered its crystallising. It was chosen from several such quenches for a clean gap and a weak field in the channel, in r²SCAN, as Al₂O₃ on GaN(0001), whose elements were then changed. r²SCAN made and undid 24 defects in it, to let it settle, and relaxed its atoms and its period. A real interface has many local structures, and this is only one model. The disorder of so small a cell leaves a built-in field of about 0.6 V/nm in the film, in HSE06, which shifts its levels with depth. The Al₂O₃ has partly ordered, following the crystal, with its O in five planes, so it is no true glass, though its band edges are taken as the glass's.", "method": "Plane-wave PAW DFT in our DFT code, with waves that fade out about a cutoff of 510 eV and end at 561, the one k-point (¼, ¼, ¼) and 0.01 eV of Gaussian smearing. The meta-GGA r²SCAN and the screened hybrid HSE06 each relaxed all the atoms, at a fixed lattice. The learned potential PET-MAD, which knows no charge, relaxed 54 starts of the bare defect and 48 with the passivant, and proposed their forms. Rough neutral single points, and then the relaxed states' orbitals, suggested which charges could be stable with the Fermi level between about -0.4 and 5.0 eV on HSE06's scale below. No charge past ±4 was tried, nor past ±2 in a cell that differs from the clean one only by an O atom or an added H. r²SCAN relaxed the likeliest forms, and any that were built by rule, with the charge +2, +1 or 0 when bare and +1 or 0 with the passivant. In each charge that the bare defect or the passivated one held, it also relaxed any new form among the lowest two that another learned potential found from those forms and 32 or more distortions. For the bare and the passivated defect that search had two rounds, whose starts and forms are counted together, repeats included. The second had more and other distortions, and handed up to twice as many forms to r²SCAN. HSE06 relaxed the lowest of them, and further starts. Each charge's lowest state was then solved again with a free spin and a search for lower electronic states. A charge counts only if it stays at the defect, and its periodic images are removed by this study's own solution of Komsa and Pasquarello's model for layered dielectrics. The single points are only of the charges that HSE06 holds. So small a cell can't show a shallow level. A layer's band edges are calculated apart, in the same functional on a k-mesh, and lined up by the potential at its inner atoms. They are the bulk material's, and lack a thin layer's confinement, though a monolayer's are those of the lone sheet. A crystal's have r²SCAN's shift from spin–orbit coupling, which nothing else has, and a glass's lie in the tails of its bands. No energy has vibrations or temperature.", "known_errors": "Against 10 measured activation energies of H₂'s reaction with dangling bonds and of the H's loss, with zero-point terms, HSE06 was 0.35 eV off on average (16% of their size). That missed our marks, but beat predicting no change between like cases. The others' mean misses were: HISS 0.36 eV (17%), r²SCAN 0.39 eV (18%). At the Si and Ge of a channel, its barriers counted from H₂ in the gas were on average 0.33 eV too low (21%), and its energies to free an H atom 0.48 eV too high (18%). Some of the measured barriers count from H₂ dissolved in the oxide, which could move that first error by 0.1 eV (6%) either way. Those are all in Si, SiGe, SiC or SiO₂, and no other material's, passivant's or step's energy was checked. r²SCAN's anharmonic X–H stretches were on average 2.6% from 12 measured ones, some of them on free surfaces. That failed our check, as it did no better between like cases than predicting no change. Against 10 measured levels of dangling bonds at Si and SiC under SiO₂, HSE06 was 0.58 eV off on average (28% of the gap). That failed our check, as it did no better between like cases than predicting no change. On Si its +1/0 levels were on average 0.31 eV too low (28%), and its 0/−1 levels 0.13 eV too high (12%). On SiC those of a C adatom over a second-layer C, which may not be the measured centre, were 2.01 eV too high (62%). On the hollow site, which was tried afterwards, its +1/0 level was 0.43 eV too low (13%), and its 0/−1 level 0.92 eV too high (28%). Against 46 measured levels of main-group defects in bulk crystals, placed in the middle of such stacks' channels, HSE06 gave a value for 43, and was 0.13 eV off on average (7% of the gap). That missed our marks, but beat predicting no change between like cases. Against 24 measured levels of transition metals placed likewise, HSE06 was 0.18 eV off on average (13% of the gap). That passed our check. Against 9 measured levels in insulators, which are less surely assigned, HSE06 gave a value for 7, and was 0.54 eV off on average (8% of the insulator's calculated gap), mostly too low. That missed our marks, but beat predicting no change between like cases. Against 36 measured valence offsets at insulators, HSE06 was 0.73 eV off on average (36% of their size), mostly too low. That missed our marks, but beat predicting no change between like cases. HSE06's isotropic hyperfine couplings were a median of 22% from 9 measured ones. That missed our marks, but beat predicting no change between like cases. This stack's HSE06 barrier for holes from Al₀.₂₅Ga₀.₇₅N into amorphous Al₂O₃, at its (0001) face, is 0.77 eV (77%) under the median of 2 laboratories' measurements. This stack's HSE06 barrier for electrons from Al₀.₂₅Ga₀.₇₅N into amorphous Al₂O₃, at its (0001) face, is 0.64 eV (30%) under one laboratory's measurement. A 4×4 k-mesh moved r²SCAN's formation energies of seven defects by up to 0.03 eV (about 1%) in a stack on Si that is 12 Å wide, and a Si vacancy's by 0.18 eV (about 5%) in one of 11 Å. The search for forms had one round unless the method says two, and it can miss a lower one, above all in a glass. After one round, a harder search put some charge over 0.1 eV lower in r²SCAN in 18 of 70 random defects, by 0.55 eV on average (19% of those formation energies) and up to 1.3. After two, a third round did so in 8 of 50 others, by 0.47 eV on average (23% of those formation energies) and up to 1.0. A state with fewer than two unpaired electrons had our DFT code's light search for lower electronic states, and its standard one lowered none of 180 such states. In 139 defects, VASP's r²SCAN levels on the same structures differed by 0.02 eV on average (0.8% of the first layer's HSE06 gap). In 73 cases drawn at random, a wider search from another seed found a passivated form over 0.1 eV lower in r²SCAN for 21, by up to 3.44 eV (74% of its binding energy). In 69 cases, VASP's r²SCAN binding energy on the same structures differed by 0.03 eV on average (0.5%).", "notes": ["The lone interstitial: In HSE06's charge −1 it brings the new bonds Al173–O243, Al192–O263, Al248–F286 and Al252–F286.", "Bare: In HSE06 these atoms have left their sites in the clean stack, by up to 2.3 Å: in charge 0, Al189 and Al276. The energies and levels of such a charge include that rearrangement.", "Bare: No vacancy was annealed. An ionic glass can close up around an ionised one, so charge +2 may reach lower forms, which would raise its levels. In two bulk cells of amorphous IGZO, anneals gained 0.5 to 0.9 eV, though much of that may have been the glass's own ageing.", "Bare: The defect may have further levels in its own layer's wider gap, since a charge whose orbital lies in the bands of Al₀.₂₅Ga₀.₇₅N can't be kept on it here.", "Bare: At a level outside the gap of Al₀.₂₅Ga₀.₇₅N, one of the two charges would in time give its carrier to those bands. It stays at the defect here, since this thin cell's gap is wider or its own atoms hold it.", "With the passivant: In charge +1 the atoms ended in different forms in HSE06 and r²SCAN, so part of their difference is one of structure.", "With the passivant: Other charges were tried only in r²SCAN, which gave none that HSE06 took up. This cell can't show a shallow level.", "With the passivant: The defect may have further levels in its own layer's wider gap, since a charge whose orbital lies in the bands of Al₀.₂₅Ga₀.₇₅N can't be kept on it here."], "conventions": "Edges, levels and orbitals count from each functional's own valence edge of Al₀.₂₅Ga₀.₇₅N, where that layer comes nearest to the bare defect, though a lone interstitial inside that layer counts from the edge at its own place. A built-in field makes that edge vary with depth, which moves any energy that changes the charge. A binding energy is what it takes to remove the passivant, and a reaction energy is negative where passivation gives energy off. An energy at an edge or at mid-gap has the Fermi level there in Al₀.₂₅Ga₀.₇₅N, and each defect in its lowest held charge. Atoms keep their numbers in the clean stack, added ones follow those, and z runs across the layers. Each near atom is at its periodic image nearest the defect, so a bond may cross the cell's edge. An IAO charge is an atom's charge in our DFT code's intrinsic atomic orbitals.", "band_edges_eV": {"HSE06": {"Al₀.₂₅Ga₀.₇₅N": {"valence": 0.0, "conduction": 3.71}, "amorphous Al₂O₃": {"valence": -0.44, "conduction": 5.0}}, "HISS": {"Al₀.₂₅Ga₀.₇₅N": {"valence": 0.0, "conduction": 4.6}, "amorphous Al₂O₃": {"valence": -0.65, "conduction": 5.86}}, "TASK": {"Al₀.₂₅Ga₀.₇₅N": {"valence": 0.0, "conduction": 3.67}, "amorphous Al₂O₃": {"valence": -0.29, "conduction": 5.83}}, "r²SCAN": {"Al₀.₂₅Ga₀.₇₅N": {"valence": 0.0, "conduction": 2.89}, "amorphous Al₂O₃": {"valence": -0.17, "conduction": 4.2}}, "G₀W₀ from HSE06, in the bulk crystal, on HSE06's scale, with no like correction to the defect's levels": {"known_error": "G₀W₀'s edges aren't shown to be better than the hybrids'. It has no vertex terms or vibrations, its gap of Si is 1.41 eV, or 26% over the 1.12 measured at room temperature, and a start from r²SCAN made seven crystals' gaps 6 to 15% narrower.", "Al₀.₂₅Ga₀.₇₅N": {"valence": -0.83, "conduction": 3.65}}}, "binding_energy_eV": {"against a free F atom": {"with both in charge +1": {"HSE06": 6.31, "HISS": 6.65, "r²SCAN": 6.57}, "at the valence edge": {"HSE06": 2.08, "HISS": 1.8, "r²SCAN": 2.96}, "at mid-gap": {"HSE06": 3.94, "HISS": 4.1, "r²SCAN": 4.41}, "at the conduction edge": {"HSE06": 5.15, "HISS": 5.01, "r²SCAN": 5.82}}, "against interstitial F, as found at one place 5.2 Å into the amorphous Al₂O₃": {"at the conduction edge, where HSE06 gives that the charge −1": {"HSE06": -0.32}}}, "reaction_energy_at_mid-gap_eV": {"exchanging atoms with F₂ molecules": {"HSE06": -3.16, "HISS": -3.45, "r²SCAN": -3.55}}, "effect on the gap of Al₀.₂₅Ga₀.₇₅N": {"bare, it has a deep level in the gap; with the passivant, it has the charge +1 across the gap, as a fixed charge or an ionised donor": ["HSE06", "HISS", "r²SCAN"]}, "lowest_held_charges_as_the_Fermi_level_rises_through_that_gap": {"bare": {"HSE06": ["+2", "0"], "HISS": ["+2", "0"], "TASK": ["+2", "0"], "r²SCAN": ["+2", "0"]}, "passivated": {"HSE06": ["+1"], "HISS": ["+1"], "r²SCAN": ["+1"]}}, "charge_transition_levels_eV": {"bare": {"+2/+1, which are never the lowest together in HSE06": {"HSE06": 4.23, "HISS": 4.85, "TASK": 3.97, "r²SCAN": 3.61}, "+2/0": {"HSE06": 3.39, "HISS": 3.9, "TASK": 3.29, "r²SCAN": 2.88}, "+1/0, which are never the lowest together in HSE06": {"HSE06": 2.56, "HISS": 2.96, "TASK": 2.62, "r²SCAN": 2.15}}, "passivated": "No deep level was found."}, "agreement_of_the_functionals": {"spread_of_the_binding_energy_at_mid-gap": "0.47 eV, or 12% of HSE06's binding energy", "all_give_the_reaction_with_the_elements_one_sign": true, "all_give_one_effect_on_the_gap": true}, "bare_at_mid-gap_in_HSE06": [{"charge": "+2", "net_spin_moment_mu_B": 0, "atoms": [{"atom": "Al276", "bonds_angstrom": {"O153": 1.764, "O154": 1.783, "O206": 1.802, "O217": 1.837}, "bond_angles_degrees": [83.4, 96.9, 109.5, 114.8, 119.2, 127.9], "iao_charge": 1.38, "iao_charge_in_the_clean_stack": 1.38}, {"atom": "Al189", "bonds_angstrom": {"O261": 1.754, "O267": 1.803, "O246": 1.818, "O164": 1.835, "O233": 2.136}, "iao_charge": 1.28, "iao_charge_in_the_clean_stack": 1.25}, {"atom": "Al209", "bonds_angstrom": {"O239": 1.783, "O181": 1.843, "O217": 1.851, "O233": 1.873, "O261": 1.893}, "iao_charge": 1.31, "iao_charge_in_the_clean_stack": 1.32}, {"atom": "Al196", "bonds_angstrom": {"O181": 1.752, "O152": 1.802, "O153": 1.815, "O163": 1.824}, "bond_angles_degrees": [101.9, 104.1, 106.4, 108.6, 113.7, 120.8], "iao_charge": 1.35, "iao_charge_in_the_clean_stack": 1.34}, {"atom": "Al253", "bonds_angstrom": {"O191": 1.755, "O180": 1.769, "O268": 1.771, "O246": 1.806}, "bond_angles_degrees": [101.4, 105.7, 109.5, 109.9, 111.0, 118.1], "iao_charge": 1.35, "iao_charge_in_the_clean_stack": 1.31}, {"atom": "O261", "bonds_angstrom": {"Al189": 1.754, "Al199": 1.822, "Al209": 1.893}, "bond_angles_degrees": [94.4, 117.2, 148.2], "iao_charge": -0.89, "iao_charge_in_the_clean_stack": -0.91}, {"atom": "O267", "bonds_angstrom": {"Al189": 1.803, "Al262": 1.902, "Al211": 1.971}, "bond_angles_degrees": [83.9, 95.1, 144.5], "iao_charge": -0.88, "iao_charge_in_the_clean_stack": -0.86}, {"atom": "Al275", "bonds_angstrom": {"O151": 1.849, "O165": 1.869, "O176": 1.907, "O154": 1.941, "O197": 2.007}, "iao_charge": 1.31, "iao_charge_in_the_clean_stack": 1.29}], "distances_across_the_defect_angstrom": {"Al189–Al209": 2.68, "Al209–Al196": 3.02, "Al276–Al196": 3.18, "Al276–Al209": 3.25, "Al276–Al189": 3.57, "Al189–Al196": 4.1}, "new_bonds_angstrom": {"Al209–O261": 1.89, "O217–Al276": 1.84}, "broken_bonds_angstrom": {"Al253–O261": 2.96, "O267–Al275": 2.48}, "largest_move_of_a_host_atom_angstrom": {"within 5 Å": 1.27, "beyond": 0.26}, "included_correction_for_periodic_images_eV": 0.44}], "passivated_in_HSE06": [{"charge": "+1", "net_spin_moment_mu_B": 0, "atoms": [{"atom": "F286", "bonds_angstrom": {"Al189": 1.806, "Al276": 1.878, "Al209": 2.029}, "bond_angles_degrees": [94.5, 99.9, 136.7], "iao_charge": -0.46}], "new_bonds_angstrom": {"Al189–F286": 1.81, "Al209–F286": 2.03, "O217–Al276": 2.0, "Al276–F286": 1.88}, "largest_move_of_a_host_atom_angstrom": {"within 5 Å": 0.88, "beyond": 0.19}, "included_correction_for_periodic_images_eV": 0.11, "near_atoms_angstrom": {"F286": [0.0, 0.0, 0.0], "Al189": [-1.72, 0.36, 0.39], "Al276": [1.55, 0.99, -0.39], "Al209": [0.46, -0.64, 1.87], "O217": [1.39, 0.86, 1.6], "O153": [1.71, -0.43, -1.54], "O261": [-1.84, -1.4, 0.66], "O164": [-1.93, 0.76, -1.39], "Al196": [1.21, -2.02, -0.85], "O181": [1.32, -1.95, 0.9], "O233": [-0.99, 0.33, 2.42], "O267": [-1.33, 2.19, 0.61], "O154": [0.91, 2.46, -1.25], "O163": [-0.43, -2.47, -1.54], "Al199": [-2.07, -2.53, -0.64], "O206": [3.28, 0.77, 0.11], "Al262": [-1.23, 2.1, 2.5]}}], "higher_forms_with_the_passivant": {"charge +1": {"r²SCAN": [{"eV_higher": 0.15, "net_spin_moment_mu_B": 0, "new_bonds_angstrom": {"O157–Al276": 1.86, "Al189–F286": 1.82, "Al209–F286": 1.88}, "broken_bonds_angstrom": {"O157–Al200": 2.8}}, {"eV_higher": 0.36, "net_spin_moment_mu_B": 0, "new_bonds_angstrom": {"Al178–O217": 1.92, "Al189–F286": 1.87, "Al209–O261": 1.87, "Al209–F286": 1.94, "O217–Al276": 1.9, "Al276–F286": 1.85}, "broken_bonds_angstrom": {"Al209–O217": 3.09, "Al253–O261": 2.35, "O267–Al275": 2.44}}, {"eV_higher": 0.91, "net_spin_moment_mu_B": 0, "new_bonds_angstrom": {"Al178–F286": 2.16, "Al276–F286": 1.74}, "broken_bonds_angstrom": {"Al203–O233": 3.08, "Al220–O282": 2.64, "O237–Al240": 2.81}}]}}, "charges_tried_and_not_held_with_the_passivant": {"r²SCAN": {"0": "an electron lay in the stack's own empty states, wholly or in part"}}, "run_times": ["r²SCAN relaxation in our DFT code, 36 runs (284 to 286 atoms): 55 to 692 s each on 16 vCPUs (AMD EPYC, Intel Xeon).", "search of the defect's forms with the learned potential PET-MAD, 6 runs (284 to 286 atoms): 217 to 492 s each on 16 vCPUs (AMD EPYC, Intel Xeon).", "r²SCAN single point with a search for lower states in our DFT code, 5 runs (284 to 286 atoms): 111 to 253 s each on 16 vCPUs (AMD EPYC, Intel Xeon).", "r²SCAN rough single points on the proposed forms in our DFT code, 17 runs (284 to 286 atoms): 69 to 303 s each on 16 vCPUs (AMD EPYC, AMD EPYC 9755, Intel Xeon, Intel Xeon Platinum 8124M, Intel Xeon Platinum 8259CL, Intel Xeon Platinum 8375C).", "relaxations with a learned potential, and not DFT, 10 runs (284 to 286 atoms): 8 to 20 s each on one shared H100.", "HSE06 relaxation in our DFT code (285 atoms): 322 s on 16 vCPUs (AMD EPYC).", "HSE06 single point with a search for lower states in our DFT code, 4 runs (284 to 285 atoms): 33 to 42 s each on one H200.", "HSE06 relaxation in our DFT code, 5 runs (284 to 286 atoms): 13 to 27 s each on one H200.", "HISS single point with a search for lower states in our DFT code, 4 runs (284 to 285 atoms): 48 to 59 s each on one H200.", "TASK single point with a search for lower states in our DFT code, 4 runs (284 to 285 atoms): 135 to 330 s each on 16 vCPUs (AMD EPYC, Intel Xeon).", "r²SCAN relaxation in our DFT code, 8 runs (285 atoms): 11 to 20 s each on one H100.", "r²SCAN single point with a search for lower states in our DFT code (285 atoms): 16 s on one H100.", "HSE06 relaxation in our DFT code, 2 runs (285 atoms): 15 to 20 s each on one H100.", "HSE06 single point with a search for lower states in our DFT code, 2 runs (285 to 286 atoms): 37 to 38 s each on one H100.", "HISS single point with a search for lower states in our DFT code (285 atoms): 74 s on one H100."]}